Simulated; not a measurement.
{"formula": "Be2TeSe", "space_group": "I-42d", "property": "effective masses", "method": {"name": "r²SCAN without spin–orbit coupling or phonons, as the bare bands' conductivity masses, averaged over each edge's carriers at 300 K", "program": "The DFT code and BoltzTraP2 26.3.1", "known_error": "In our tests against HSE06 with spin–orbit coupling, r²SCAN's mean masses were 8% off for the electrons of 12 semiconductors and 13% off for the holes of nine, which were mostly too light."}, "notes": ["A carrier's mass is the harmonic mean over directions.", "The distance to the next band is the least at one k-point, among the states within 0.1 eV of the edge.", "Spin–orbit coupling on its heavy atoms can change the masses markedly.", "The remaining notes are on the crystal's structure and ground state.", "The gap in r²SCAN is typically 20 to 30% too narrow, by our tests.", "With spin–orbit coupling a gap in r²SCAN is usually too narrow, so it needn't be nearer the real one than the gap without."], "values": {"electron_mass_mₑ": 0.37, "electron_masses_by_direction_mₑ": {"in the ab plane": 0.37, "along c": 0.37}, "electron_density_of_states_mass_mₑ": 0.85, "effective_density_of_conduction_states_at_300_K_per_cm3": 2e+19, "conduction_bottom_at": "Γ", "distance_to_the_next_conduction_band_eV": 0.0, "hole_mass_mₑ": 0.58, "hole_masses_by_direction_mₑ": {"in the ab plane": 0.6, "along c": 0.55}, "hole_density_of_states_mass_mₑ": 0.78, "effective_density_of_valence_states_at_300_K_per_cm3": 1.7e+19, "valence_top_at": "Γ", "distance_to_the_next_valence_band_eV": 0.01}, "structure": {"cell": {"a": 5.413, "c": 10.812}, "sites": [["Be", "8d", 0.2778, 0.25, 0.125], ["Te", "4a", 0, 0, 0], ["Se", "4b", 0, 0, 0.5]], "relaxed_in": "r²SCAN", "starting_structure": "a calculated one from the Alexandria database"}, "ground_state": {"method": "r²SCAN", "program": "dft", "energy_above_hull_meV_per_atom": 28, "magnetic_order": "none"}, "run_times": {"this_property": ["r²SCAN single point with band energies, 2 runs (8 atoms, 75 k-points): 6 s (bands at 46 k-points) and 14 s (bands at 163 k-points) on 4 vCPUs (AMD EPYC).", "r²SCAN single point with band energies, 4 runs (8 atoms, 75 k-points): from 8 s (bands at 248 k-points) to 21 s (bands at 320 k-points) on 16 vCPUs, summing to 55 s.", "BoltzTraP2, band interpolation and Boltzmann transport (8 atoms, 5 bands, 676 irreducible k-points): 23 s on 4 vCPUs (Intel Xeon).", "Together these used 18 vCPU-minutes."]}}